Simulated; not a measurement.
{"formula": "NbP", "space_group": "P-6m2", "property": "Raman spectrum", "method": {"name": "harmonic modes at Γ, from force constants by perturbation theory in r²SCAN", "program": "The DFT code, with our own scripts for the modes and their symmetries", "known_error": "In our tests on 8 metals, half of 23 measured Raman lines were met within 2.1%, but three were 13 to 15% off."}, "notes": ["The lines' areas aren't calculated.", "The k-points can move a metal's low modes far: in our tests a denser mesh raised one by half in one metal, and made a large imaginary one real in another."], "caution": "Some of these results are doubtful; see the notes after them.", "structure": {"cell": {"a": 3.334, "c": 3.327}, "sites": [["Nb", "1a", 0, 0, 0], ["P", "1d", "1/3", "2/3", 0.5]], "relaxed_in": "r²SCAN", "starting_structure": "a calculated one from the Open Quantum Materials Database"}, "values": {"lines_allowed_by_symmetry": 1, "strongest_line_cm-1": 366, "strongest_line_percent_of_area": null, "strongest_line_efficiency_1e-9_per_cm_per_sr": null, "total_efficiency_1e-9_per_cm_per_sr": null, "lines": [{"frequency_cm-1": 366, "symmetry": "E′", "kinetic_energy_and_motion": "P 75%, Nb 25%"}], "optical_modes_by_where_symmetry_allows_them": {"infrared": "A2″", "Raman and infrared": "E′"}}, "ground_state": {"method": "r²SCAN", "program": "dft", "energy_above_hull_meV_per_atom": 11, "magnetic_order": "none"}, "notes_on_the_results": {"notes": ["In r²SCAN the crystal has no gap, so any laser would be in resonance.", "A separate calculation of its harmonic spectrum, by frozen waves, found no imaginary mode at its own wavevectors.", "The remaining notes are on the crystal's structure and ground state.", "The crystal lies 11 meV per atom above another structure of this formula, one from the Materials Project in space group I4_1md."]}, "run_times": {"this_property": ["r²SCAN DFPT Γ-point phonons with their ground state (2 atoms, 20×20×20 k-mesh): 64 s on 16 vCPUs (AMD EPYC)."]}}